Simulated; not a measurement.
{"formula": "K2Th(AsO4)2", "space_group": "P2_1/c", "property": "relaxed structure and formation energy", "method": {"name": "r²SCAN", "program": "our DFT code", "known_error": "On oxides and halides in our tests, it missed measured formation enthalpies by 0.07 eV per atom and volumes by 1% on average. Its competing phases and elements may have used any of our builds. Put on one zero, their energies agreed within 0.13 meV per atom in nine of ten, but about one magnetic run in fifty ended in another state."}, "notes": ["A learned potential took the relaxation's first steps, and DFT finished it. No distortion of lower symmetry was looked for, except any that an order of spins or orbitals brings, so the crystal may be unstable against one.", "The values with spin–orbit coupling rest on a further run, with no atom moved. All the others leave it out. In our tests on ThN and ThTe, the coupling raised the formation energy by 0.01 eV per atom in our DFT code, but by 0.06 and 0.03 in VASP.", "The hull is built from a list of measured and predicted phases of these elements, in the same method. Most of those were relaxed by a learned potential and then loosely by DFT, which in a few left the potential's cell as it was.", "In our tests the cohesive energies of Th to Cm missed by up to 1 eV per atom.", "A label such as K1 counts that element's sites, in the structure's order.", "The formation energy is relative to bcc K, fcc Th, black As (not its usual form) and O₂ molecules.", "Our list of phases has no other structure of this formula, so none was compared.", "Thorium has no stable isotope, so this crystal is radioactive.", "The gap in r²SCAN is typically 20 to 30% too narrow, by our tests."], "values": {"formation_energy_eV_per_atom": -2.317, "energy_above_hull_meV_per_atom": 0, "cohesive_energy_eV_per_atom": 5.09, "band_gap_eV": 5.02, "gap_is_direct": false, "least_direct_gap_eV": 5.04, "density_g_per_cm3": 4.94, "volume_Å3_per_atom": 15.21, "magnetic_order": "none", "formation_energy_with_spin_orbit_eV_per_atom": -2.316, "band_gap_with_spin_orbit_eV": 4.98, "least_direct_gap_with_spin_orbit_eV": 5.0, "dimensions_of_bonding": 3, "is_polar": false, "nearest_neighbours_Å": {"As–O": 1.68, "Th–O": 2.38, "K–O": 2.63}, "neighbours": {"K1": "9 O at 2.63 to 3.36 Å [1 more O at 3.51 Å]", "K2": "10 O at 2.66 to 3.57 Å and 3 K (1 at 3.55, 1 at 3.59 and 1 at 3.67 Å) [1 more O at 3.94 Å]", "Th": "8 O at 2.38 to 2.53 Å", "As1 and As2": "4 O at 1.68 to 1.70 Å [AsO₄ tetrahedron, angles 100 to 113°]", "O1, O2 and O8": "1 As at 1.68 to 1.70 Å, 1 Th at 2.39 to 2.50 Å and 3 K at 2.66 to 3.36 Å", "O3": "1 As at 1.69 Å, 1 Th at 2.38 Å and 2 K at 2.98 and 3.13 Å", "O4 and O7": "1 As at 1.69 to 1.70 Å, 1 Th at 2.45 to 2.53 Å and 2 K at 2.63 to 2.85 Å", "O5": "1 As at 1.69 Å, 1 Th at 2.52 Å and 2 K at 2.66 and 3.23 Å", "O6": "1 As at 1.70 Å, 1 Th at 2.39 Å and 3 K (1 at 2.81, 1 at 3.51 and 1 at 3.57 Å)"}, "shortest_distances_of_other_pairs_Å": {"K–As": 3.51, "K–K": 3.51}, "lowest_mixture_of_other_formulas": [{"formula": "K5As3O10", "space_group": "P2_12_12_1", "share_of_atoms": 0.462, "formation_energy_eV_per_atom": -1.796, "structure_is_from": "the Materials Project"}, {"formula": "KTh2(AsO4)3", "space_group": "C2/c", "share_of_atoms": 0.462, "formation_energy_eV_per_atom": -2.451, "structure_is_by_analogy": true}, {"formula": "ThO2", "space_group": "Fm-3m", "share_of_atoms": 0.077, "formation_energy_eV_per_atom": -4.194, "structure_is_from": "the Materials Project"}], "energy_above_that_mixture_meV_per_atom": -34}, "measured": ["Measured at an unlisted temperature: a = 7.758 Å, b = 11.365 Å, c = 9.898 Å and β = 116.38° (Yu et al., Inorganic Chemistry, 2014; COD 4341199). The relaxed volume is 1.2% larger. In the measured cell, the relaxed fractional coordinates put every atom within 0.03 Å of its measured place.", "Measured: volume 15.03 Å³/atom (293 K, diffraction)."], "structure": {"cell": {"a": 7.777, "b": 11.412, "c": 9.948, "beta": 116.39}, "sites": [["K", "4e", 0.1443, 0.1258, 0.0433], ["K", "4e", 0.3348, 0.1201, 0.4535], ["Th", "4e", 0.2559, 0.6364, 0.2805], ["As", "4e", 0.0639, 0.6387, 0.8538], ["As", "4e", 0.4664, 0.6324, 0.6409], ["O", "4e", 0.027, 0.0151, 0.7445], ["O", "4e", 0.0413, 0.2403, 0.2492], ["O", "4e", 0.0497, 0.6413, 0.0182], ["O", "4e", 0.2328, 0.6057, 0.5241], ["O", "4e", 0.292, 0.6568, 0.8792], ["O", "4e", 0.4261, 0.022, 0.7362], ["O", "4e", 0.4437, 0.139, 0.9863], ["O", "4e", 0.497, 0.7386, 0.2318]], "relaxed_in": "r²SCAN", "before_relaxation": {"source": "a measured one from the Crystallography Open Database", "space_group": "P2_1/c", "cell": {"a": 7.758, "b": 11.365, "c": 9.898, "beta": 116.38}, "sites": [["K", "4e", 0.1463, 0.1256, 0.0445], ["K", "4e", 0.3359, 0.1191, 0.4512], ["Th", "4e", 0.2562, 0.6365, 0.281], ["As", "4e", 0.0637, 0.6382, 0.8537], ["As", "4e", 0.4666, 0.6318, 0.6419], ["O", "4e", 0.0275, 0.0148, 0.7439], ["O", "4e", 0.0409, 0.2403, 0.2491], ["O", "4e", 0.0501, 0.6406, 0.0185], ["O", "4e", 0.2323, 0.6062, 0.5243], ["O", "4e", 0.292, 0.6566, 0.8791], ["O", "4e", 0.4273, 0.0212, 0.7358], ["O", "4e", 0.4429, 0.1383, 0.9848], ["O", "4e", 0.4971, 0.7394, 0.2332]]}}, "notes_on_the_results": {"notes": ["Through its 8 O, Th shares edges with 2 As, and corners with 4 As. Through its 4 O, each As shares an edge with 1 Th, and corners with 2 Th. That count leaves out K.", "The relaxed crystal is itself among the listed phases, one from the Materials Project, and the Materials Project or the COD lists a sample in its space group.", "No moments survive from a start with parallel spins.", "The band gap is indirect, from a point near k = (0.18, 0, 0.08) to Γ. At their nearest, the two edges' k-points lie 0.20 Å⁻¹ apart. The least direct gap lies at Γ. Here k is in the reciprocal axes of the conventional cell."]}, "run_times": {"relaxation_and_ground_state": ["The learned potential PET-MAD, first guess at the structure, which DFT may not use (52 atoms): 13 s on 4 vCPUs (Intel Xeon).", "Our DFT code, r²SCAN single point, 2 runs (52 atoms): 19 s (12 k-points, spin-polarised) and 23 s (48 k-points) on 16 vCPUs (AMD EPYC).", "Our DFT code, r²SCAN single point (52 atoms, 8 k-points): 28 s on 4 vCPUs (AMD EPYC).", "Our DFT code, r²SCAN relaxation (52 atoms, 12 k-points, 5 steps): 20 s on 16 vCPUs (AMD EPYC).", "Our DFT code, r²SCAN single point with band energies, 3 runs (52 atoms, 12 k-points): from 18 s (bands at 10 k-points) to 49 s (bands at 63 k-points) on 16 vCPUs (AMD EPYC), summing to 99 s.", "Our DFT code, r²SCAN+SOC single point with band energies (52 atoms, 8 k-points, bands at 15 k-points): 57 s on 16 vCPUs (AMD EPYC).", "Together these used 61 vCPU-minutes."]}}